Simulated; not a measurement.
{"material": "amorphous SiO₂/largely crystalline HfO₂ with an oxide layer of 50% Sc and 50% Y", "family": "dipole layers between amorphous silica and largely crystalline hafnia", "design": {"dopant": "Y", "codopant": "Sc", "share": 50}, "added_cations_1e14_per_cm2": {"Sc": 3.63, "Y": 3.63}, "method": "Learned potentials made this structure. NEP89 quenched the two films, and PET-MAD relaxed them, and then, with every mass set to 25 u, melted the middle of the stack at 5000 K, held it at 3200 K for 4.5 ps, cooled it to 1400 K in 9 ps and then to 100 K, and relaxed it. r²SCAN at 500 eV (PAW, Γ point, dipole correction) then relaxed it for up to 12 steps, towards 0.12 eV/Å. Atoms tagged 0 stayed where the potentials put them, and those tagged 2 moved as one body. The undoped stacks' and crystalline oxides' values were calculated beforehand in the DFT code, with the same PAW files. A threshold shift is the vacuum step of a blank, which is the same stack with a layer of HfO₂, less this stack's.", "check_against_measurements": "This method missed its check: for six elements, differences between mean shifts were 0.32 V off, where 0.25 was allowed and predicting no change gives 0.44. That supports a large change's direction, and not its size. The other quantities are unchecked. Measured with Sc alone, in other stacks: −0.05 V for a whole film of its oxide, with fixed charge taken out (Adachi et al., ECS Transactions 11(4), 157, 2007). Measured with Y alone, in other stacks: −0.14 V for 0.1 nm of its oxide, and −0.22 V for 0.7 nm (Zheng et al., IEEE Transactions on Electron Devices, 2022).", "limits": "There is no silicon channel, gate metal or fixed charge, and the layer was put at the interface by hand. The potentials have no explicit long-range electrostatics. PET-MAD's energies favour large dipoles more than r²SCAN's do, so it probably exaggerates differences between layers. The slab's free faces can set its gap. The melt's height is fixed by an assumed volume for each oxide, which the added thickness mostly repeats.", "note": "This is one small glass. Its step scatters from glass to glass by 0.6 to 1.2 V, depending on the layer, so only the mean of many is a prediction. A state's shares are as the DFT code divides it among the atoms, and another division would give other shares.", "zero_of_the_shifts": "The blank only adds HfO₂ to HfO₂, which should shift nothing, yet its vacuum step lies 0.26 ± 0.05 V from that of the stack with no layer, for an unknown cause. So the zero of these shifts is unsure by about that much, and those from the blank were mostly more negative than the measured ones.", "threshold_shift_of_all_cells_V": {"mean": -0.287, "standard_error": 0.081, "cells": 128, "mean_from_the_stack_with_no_layer": -0.023}, "r2SCAN": {"vacuum_step_hafnia_less_silica_eV": -0.883, "slab_gap_eV": 3.66, "highest_filled_state_shares": {"O": 0.95, "Si": 0.03, "Hf": 0.0, "Sc": 0.01, "Y": 0.01}, "lowest_empty_state_shares": {"O": 0.51, "Si": 0.47, "Hf": 0.0, "Sc": 0.0, "Y": 0.02}, "threshold_shift_V": -0.407, "largest_force_left_eV_per_angstrom": 0.363, "dopants": {"Sc": {"effective_coordination_number": 5.03, "oxygen_bond_angstrom": 2.076, "share_of_its_oxygens_on_Si": 0.22, "share_of_its_oxygens_on_Hf": 0.67}, "Y": {"effective_coordination_number": 5.34, "oxygen_bond_angstrom": 2.301, "share_of_its_oxygens_on_Si": 0.33, "share_of_its_oxygens_on_Hf": 0.56}}, "Si_O_Si_bridges": 43, "oxygens_on_one_Si": 9, "O_O_bonds": 0}, "structure_from_the_learned_potentials": {"cell_angstrom": [10.5, 10.5, 29.0], "elements": "O O O Si O Si Si Si Si O O O Si O O Si O O Si O Si O O Si O Si O Si O Si O O O O O Si O O Si O Si O O O O O O Si O O O O O O O Si O Si Si Si Si O Si O O O O O Si O O O O Hf O Hf Hf O O O O O O O O O Hf Hf O O O Hf O Hf O O O O Hf O Hf O O O Hf O Hf Hf O O O O Hf Hf Hf O Hf Hf O Hf O O O Hf Hf Hf O O O Hf O Hf O O O O O O O O Hf O O O Sc Y O O O O Sc Sc O Y O Sc Y O O O O O O Y", "tags": "10100111100101111100001100001000111111010101001000010001111010110101010022122122122221112121112222212211211121221221111211112212122111212111122211111111111111111111", "positions_angstrom": [[1.683, 4.769, 10.856], [8.64, 5.703, 7.681], [1.792, 9.711, 9.267], [5.654, 4.928, 6.871], [6.681, 10.021, 8.98], [5.393, 0.476, 9.01], [2.568, 3.804, 12.504], [3.515, 9.968, 12.831], [1.566, 4.802, 9.332], [6.353, 4.644, 8.318], [8.553, 8.902, 7.563], [1.462, 2.617, 12.337], [1.719, 0.686, 8.662], [8.587, 2.08, 10.599], [8.088, 6.129, 12.273], [8.918, 0.632, 11.199], [5.13, 1.392, 10.343], [10.407, 0.605, 11.894], [2.967, 1.622, 6.093], [2.766, 3.223, 5.782], [8.082, 9.222, 9.06], [2.188, 3.916, 8.151], [7.922, 7.925, 10.085], [1.34, 1.26, 11.485], [8.873, 7.211, 5.534], [7.969, 4.474, 8.528], [9.904, 9.843, 5.522], [2.728, 4.519, 6.735], [2.11, 5.23, 13.183], [0.227, 0.651, 6.063], [0.451, 7.987, 6.903], [4.494, 1.259, 5.599], [8.849, 3.581, 12.691], [9.088, 10.165, 9.909], [8.438, 4.521, 10.053], [3.048, 8.688, 9.297], [1.419, 1.69, 9.899], [7.487, 8.404, 12.814], [8.563, 2.838, 6.14], [2.634, 0.277, 11.713], [8.208, 5.837, 6.11], [6.475, 3.434, 11.405], [2.876, 1.287, 7.687], [5.092, 1.819, 12.999], [8.455, 3.114, 7.754], [5.592, 3.574, 6.006], [2.595, 8.746, 13.391], [9.53, 8.482, 6.349], [0.432, 0.506, 7.678], [6.58, 5.996, 6.063], [1.726, 0.815, 5.4], [2.997, 7.876, 10.67], [4.114, 5.325, 6.997], [0.811, 6.047, 8.69], [7.326, 1.817, 5.724], [8.441, 7.556, 11.621], [7.662, 0.32, 12.232], [4.063, 1.894, 14.281], [6.66, 9.813, 13.08], [1.43, 6.865, 7.437], [5.156, 2.533, 11.525], [1.761, 5.754, 6.286], [8.1, 3.477, 11.291], [3.851, 3.522, 11.5], [8.563, 4.352, 5.454], [5.089, 9.644, 12.505], [5.712, 1.647, 7.838], [4.263, 9.764, 8.942], [5.797, 2.002, 6.267], [10.025, 7.823, 11.8], [2.737, 7.598, 8.068], [9.898, 2.016, 5.759], [8.302, 3.002, 21.786], [9.776, 10.001, 23.171], [3.014, 10.138, 18.605], [9.778, 3.001, 23.171], [1.939, 8.251, 22.067], [6.537, 6.167, 17.536], [0.572, 4.749, 23.538], [3.052, 6.501, 21.783], [1.463, 4.73, 19.901], [5.773, 6.503, 21.589], [8.631, 1.252, 23.599], [3.38, 4.751, 23.597], [8.3, 6.504, 21.787], [1.792, 2.904, 17.815], [6.098, 2.876, 19.298], [1.782, 9.021, 15.41], [0.571, 8.252, 23.541], [3.583, 8.388, 16.212], [5.772, 10.001, 21.59], [3.431, 1.397, 17.65], [7.122, 1.259, 19.958], [0.428, 6.758, 19.343], [0.525, 3.0, 21.583], [5.82, 1.25, 23.546], [3.054, 3.001, 21.782], [8.631, 8.253, 23.599], [4.526, 3.0, 23.173], [4.192, 3.056, 18.841], [7.189, 1.252, 22.075], [3.379, 1.252, 23.596], [1.057, 7.238, 14.966], [5.969, 6.485, 14.827], [7.191, 4.752, 22.073], [4.558, 1.99, 15.839], [3.137, 8.058, 18.144], [9.413, 8.678, 17.083], [0.523, 10.0, 21.584], [1.745, 6.335, 17.882], [0.523, 6.502, 21.584], [8.632, 4.754, 23.598], [5.934, 6.642, 19.416], [7.187, 8.252, 22.076], [1.941, 4.749, 22.067], [10.364, 1.0, 18.339], [0.536, 2.902, 19.42], [0.98, 10.018, 19.334], [9.465, 6.591, 17.911], [4.523, 10.0, 23.174], [1.173, 8.787, 17.468], [4.026, 6.324, 19.083], [9.456, 3.837, 18.696], [8.256, 4.988, 17.605], [1.94, 1.251, 22.067], [9.776, 6.502, 23.17], [7.097, 8.194, 20.0], [5.82, 4.75, 23.543], [2.086, 0.697, 16.305], [4.524, 6.5, 23.173], [5.775, 3.0, 21.589], [0.204, 1.472, 16.396], [7.67, 9.664, 17.588], [1.713, 1.313, 20.04], [3.378, 8.251, 23.595], [5.208, 8.491, 18.357], [0.571, 1.252, 23.538], [6.856, 4.775, 19.827], [1.885, 8.145, 19.937], [5.485, 0.902, 17.992], [6.494, 9.969, 19.15], [3.051, 10.001, 21.783], [8.3, 10.002, 21.786], [5.819, 8.251, 23.548], [8.771, 3.255, 14.605], [1.643, 5.102, 15.372], [3.516, 4.863, 16.451], [0.261, 3.291, 15.422], [6.794, 3.383, 17.481], [8.379, 5.005, 15.605], [7.823, 6.551, 14.207], [6.756, 1.433, 16.025], [6.487, 10.127, 14.69], [5.569, 4.559, 15.816], [3.365, 0.427, 14.158], [2.963, 4.711, 18.373], [6.038, 8.259, 16.151], [10.372, 9.957, 15.719], [9.925, 8.653, 19.233], [6.744, 2.974, 14.811], [8.229, 7.858, 15.711], [3.214, 3.256, 14.023], [8.727, 1.616, 15.866], [1.537, 7.187, 12.186]]}, "structure_after_r2SCAN": {"cell_angstrom": [10.5, 10.5, 29.0], "elements": "O O O Si O Si Si Si Si O O O Si O O Si O O Si O Si O O Si O Si O Si O Si O O O O O Si O O Si O Si O O O O O O Si O O O O O O O Si O Si Si Si Si O Si O O O O O Si O O O O Hf O Hf Hf O O O O O O O O O Hf Hf O O O Hf O Hf O O O O Hf O Hf O O O Hf O Hf Hf O O O O Hf Hf Hf O Hf Hf O Hf O O O Hf Hf Hf O O O Hf O Hf O O O O O O O O Hf O O O Sc Y O O O O Sc Sc O Y O Sc Y O O O O O O Y", "tags": "10100111100101111100001100001000111111010101001000010001111010110101010022122122122221112121112222212211211121221221111211112212122111212111122211111111111111111111", "positions_angstrom": [[1.737, 4.814, 10.84], [8.64, 5.703, 7.681], [1.798, 9.7, 9.247], [5.654, 4.928, 6.871], [6.681, 10.021, 8.98], [5.407, 0.472, 8.995], [2.849, 3.444, 12.739], [3.789, 9.663, 12.597], [1.561, 4.806, 9.327], [6.353, 4.644, 8.318], [8.553, 8.902, 7.563], [1.62, 2.437, 12.375], [1.719, 0.686, 8.662], [8.945, 2.205, 10.91], [7.831, 5.899, 11.867], [9.083, 0.636, 11.194], [5.279, 1.382, 10.336], [10.584, 0.403, 11.869], [2.967, 1.622, 6.093], [2.766, 3.223, 5.782], [8.082, 9.222, 9.06], [2.188, 3.916, 8.151], [8.076, 7.861, 9.949], [1.509, 1.097, 11.486], [8.873, 7.211, 5.534], [7.969, 4.474, 8.528], [9.904, 9.843, 5.522], [2.728, 4.519, 6.735], [2.426, 4.904, 13.284], [0.227, 0.651, 6.063], [0.451, 7.987, 6.903], [4.494, 1.259, 5.599], [9.129, 3.96, 12.743], [9.083, 10.244, 9.847], [8.61, 4.47, 9.97], [3.058, 8.679, 9.286], [1.514, 1.647, 9.94], [7.737, 8.258, 12.57], [8.563, 2.838, 6.14], [2.826, 0.138, 11.689], [8.208, 5.837, 6.11], [6.697, 3.367, 11.491], [2.876, 1.287, 7.687], [5.405, 1.596, 12.974], [8.455, 3.114, 7.754], [5.592, 3.574, 6.006], [2.95, 8.398, 13.174], [9.53, 8.482, 6.349], [0.432, 0.506, 7.678], [6.58, 5.996, 6.063], [1.726, 0.815, 5.4], [3.0, 7.862, 10.646], [4.114, 5.325, 6.997], [0.811, 6.047, 8.69], [7.326, 1.817, 5.724], [8.478, 7.297, 11.438], [7.827, 0.254, 12.166], [4.442, 1.468, 14.282], [6.912, 9.606, 12.889], [1.43, 6.865, 7.437], [5.402, 2.427, 11.572], [1.761, 5.754, 6.286], [8.303, 3.672, 11.372], [4.051, 3.345, 11.642], [8.563, 4.352, 5.454], [5.37, 9.462, 12.244], [5.712, 1.647, 7.838], [4.259, 9.787, 8.954], [5.797, 2.002, 6.267], [10.069, 7.231, 11.821], [2.737, 7.598, 8.068], [9.898, 2.016, 5.759], [9.258, 2.497, 21.413], [10.732, 9.496, 22.798], [3.893, 9.567, 18.373], [10.733, 2.496, 22.798], [2.894, 7.746, 21.694], [7.342, 5.7, 17.219], [1.527, 4.244, 23.165], [4.007, 5.996, 21.41], [2.403, 4.256, 19.599], [6.728, 5.998, 21.216], [9.586, 0.748, 23.226], [4.335, 4.246, 23.224], [9.256, 6.0, 21.414], [2.618, 2.558, 17.52], [6.959, 2.322, 18.995], [2.59, 8.799, 15.238], [1.527, 7.747, 23.168], [4.361, 7.951, 15.888], [6.727, 9.497, 21.217], [4.15, 0.938, 17.624], [8.08, 0.735, 19.587], [1.22, 6.28, 19.028], [1.481, 2.496, 21.21], [6.775, 0.746, 23.173], [4.009, 2.497, 21.409], [9.587, 7.749, 23.226], [5.481, 2.495, 22.8], [5.053, 2.635, 18.61], [8.145, 0.748, 21.702], [4.334, 0.747, 23.223], [1.476, 7.04, 15.002], [6.731, 5.937, 14.545], [8.146, 4.248, 21.7], [5.151, 1.568, 15.73], [4.002, 7.586, 17.826], [10.297, 8.014, 16.511], [1.478, 9.495, 21.211], [2.537, 5.861, 17.568], [1.479, 5.997, 21.211], [9.588, 4.249, 23.225], [6.776, 6.186, 19.077], [8.142, 7.748, 21.703], [2.896, 4.245, 21.694], [11.124, 0.643, 18.171], [1.412, 2.459, 19.125], [1.796, 9.516, 18.965], [10.332, 6.049, 17.478], [5.478, 9.496, 22.801], [2.028, 8.36, 17.199], [4.871, 5.881, 18.784], [10.363, 3.481, 18.496], [9.017, 4.479, 17.427], [2.895, 0.747, 21.694], [10.732, 5.997, 22.797], [8.005, 7.693, 19.633], [6.776, 4.246, 23.17], [2.776, 0.268, 16.28], [5.479, 5.995, 22.8], [6.73, 2.496, 21.216], [0.849, 1.068, 16.208], [8.533, 9.053, 17.141], [2.75, 0.854, 19.588], [4.334, 7.746, 23.222], [6.08, 8.013, 18.017], [1.526, 0.748, 23.165], [7.78, 4.292, 19.432], [2.714, 7.63, 19.587], [6.279, 0.45, 17.796], [7.451, 9.445, 18.74], [4.006, 9.497, 21.41], [9.255, 9.498, 21.413], [6.774, 7.746, 23.175], [9.438, 2.814, 14.425], [2.162, 4.886, 15.514], [4.283, 4.51, 16.166], [0.834, 2.926, 15.342], [7.625, 2.849, 17.192], [9.03, 4.484, 15.435], [8.545, 5.836, 13.817], [7.399, 0.987, 15.783], [6.851, 9.78, 14.512], [6.338, 4.12, 15.612], [3.774, -0.016, 14.052], [3.849, 4.251, 18.098], [6.873, 7.749, 15.773], [11.134, 9.615, 15.454], [10.766, 8.125, 18.86], [7.416, 2.483, 14.554], [9.019, 7.313, 15.183], [3.429, 2.727, 14.13], [9.395, 1.137, 15.627], [1.687, 6.816, 12.185]]}, "run_times": ["melt and quench of 2 cells with the learned potential PET-MAD, 64 runs (164 atoms): 2,066 to 5,312 s each on 4 vCPUs (AMD EPYC, Intel Xeon).", "r²SCAN relaxation, 128 runs (164 atoms): 88 to 698 s each on 16 vCPUs (AMD EPYC, Intel Xeon).", "HSE06 single point, 4 runs (164 atoms): 453 to 908 s each on 16 vCPUs (AMD EPYC, Intel Xeon)."]}